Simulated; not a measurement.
{"formula": "Ca4RhPd3", "space_group": "P4/mmm", "property": "electric field gradients and quadrupole couplings", "method": {"name": "r²SCAN", "program": "our DFT code", "known_error": "In our tests on 74 crystals, 83 quadrupole couplings of various elements lay typically 10% from the measured ones, and within 25% four times in five, though small ones can be far off."}, "notes": ["The gradients are for atoms at rest. Vzz is the tensor's principal value of largest size. A coupling is the size of eQVzz/h, for the isotope's tabulated quadrupole moment Q (Stone, IAEA, INDC(NDS)-0833, 2021). A site's number counts its element's sites in the structure's order."], "caution": "Some of these results are doubtful; see the notes after them.", "structure": {"cell": {"a": 4.92, "c": 6.919}, "sites": [["Ca", "4i", 0, 0.5, 0.247], ["Rh", "1a", 0, 0, 0], ["Pd", "1b", 0, 0, 0.5], ["Pd", "1c", 0.5, 0.5, 0], ["Pd", "1d", 0.5, 0.5, 0.5]], "relaxed_in": "r²SCAN", "starting_structure": "a calculated one from the Alexandria database"}, "values": {"sites": {"Ca": {"Vzz_1e21_V_per_m2": -0.38, "asymmetry": 0.08, "Vzz_axis": "at right angles to c", "isotope": "43Ca", "quadrupole_coupling_size_MHz": 0.372, "highest_NQR_line_MHz": 0.08}, "Rh": {"Vzz_1e21_V_per_m2": null}, "Pd1": {"Vzz_1e21_V_per_m2": -1.8, "asymmetry": 0.0, "isotope": "105Pd", "quadrupole_coupling_size_MHz": 28.7, "highest_NQR_line_MHz": 8.6}, "Pd2": {"Vzz_1e21_V_per_m2": 1.6, "asymmetry": 0.0, "isotope": "105Pd", "quadrupole_coupling_size_MHz": 25.5, "highest_NQR_line_MHz": 7.64}, "Pd3": {"Vzz_1e21_V_per_m2": null}}}, "ground_state": {"method": "r²SCAN", "program": "our DFT code", "energy_above_hull_meV_per_atom": 46, "magnetic_order": "none"}, "notes_on_the_results": {"notes": ["In 10²¹ V/m², Vzz comes out as +0.12 (asymmetry 0.00) at Rh and +0.23 (asymmetry 0.00) at Pd3. That isn't given as a value, since it changes much with the k-points.", "Among the atoms of Ca, Vzz lies along 2 different directions.", "The gradient at Pd1 and Pd2 is what is left of large parts that cancel. In our repeats of gradients over 0.3 × 10²¹ V/m² that passed our other checks, our DFT code's and VASP's sizes differed by over a quarter at 3 of 36 sites of Pd and 12 of 55 of Pt.", "At Pd1 and Pd2, a coarser mesh of k-points may change the gradient by up to a quarter, or by 0.04 × 10²¹ V/m² where it is small."]}, "run_times": {"this_property": ["Our DFT code, r²SCAN single point with electric field gradients (8 atoms, 2,304 k-points): 14 s on 16 vCPUs (AMD EPYC).", "Our DFT code, r²SCAN single point with electric field gradients (8 atoms, 1,134 k-points): 22 s on 4 vCPUs (AMD EPYC).", "Together these used 5.2 vCPU-minutes."]}}